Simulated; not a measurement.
{"series": "Wet etching by HF, with 1 further water molecule: Ge(SiH₃)–SiH₃, with H or OH on the centre", "what_changes": "the number of OH groups on the centre", "about": "These values are gathered from the members' own records, and the series may have further members that aren't given here. A pair of members is compared in the methods that have both. The methods disagree on it if two put it in opposite orders, each by more than any stated margin, and it's otherwise too close to tell if one is within that margin. Signs are counted likewise. A percentage is null where the mean size is within the margin. Agreement between methods doesn't show that they're right.", "quantities": [{"quantity": "the free energy of the whole reaction with the neutral reagent, between separate molecules with no explicit water at 25 °C, in kJ/mol", "methods_and_checks": ["Each cluster is a free molecule, whose name gives the bond that breaks after a dash, or as atoms 1 and 2 of its SMILES, and one step's rate isn't a film's etch rate. The functionals' values are def2-TZVPD single points by PySCF 2.15.1, in SMD water unless another continuum is named, on B3LYP-D4's structures, which a learned potential proposed, and with B3LYP-D4's vibrations. Any CCSD(T) is Psi4 1.11's DLPNO, with MP2's correction to the basis limit and ωB97M-V's solvation. The separate reactants are the cluster alone, and the etchant with its waters, each at 1 mol/L but for water, which is pure.", "Against eight measured equilibria, ωB97M-V's net reactions are 28 kJ/mol (109%) too favourable for the four in which HF replaces a borate's OH, and 6 (47%) off on average for the rest.", "Against the NBS tables (Wagman et al., J. Phys. Chem. Ref. Data 11, Suppl. 2, 1982), ωB97M-V in SMD hydrates a lone HF 14 kJ/mol (43%) too weakly, and a water 4 kJ/mol (16%) too strongly, which by itself makes the side with HF too high."], "members": [{"member": "GeH₂(SiH₃)–SiH₃", "ωB97M-V": -35.2, "PBE0-D3(BJ)": -17.0, "r²SCAN-D4": -30.0, "LC-ωPBE-D3(BJ)": -25.3, "CCSD(T)": -23.0, "ωB97M-V in C-PCM": -32.1}, {"member": "Ge(SiH₃)(OH)₂–SiH₃", "ωB97M-V": -73.9, "PBE0-D3(BJ)": -56.6, "r²SCAN-D4": -72.8, "LC-ωPBE-D3(BJ)": -64.5, "CCSD(T)": -65.0, "ωB97M-V in C-PCM": -73.4}], "agreement": {"margin": 4.0, "all methods": {"on_each_member's_sign": {"agree": 2, "disagree": 0}, "on_each_pair's_order": {"agree": 1, "disagree": 0}}, "PBE0-D3(BJ) against ωB97M-V": {"on_each_member's_sign": {"agree": 2, "disagree": 0}, "on_each_pair's_order": {"agree": 1, "disagree": 0}, "mean_difference": 17.8, "mean_absolute_difference_as_percent_of_the_mean_size": 32.5, "mean_absolute_difference_in_changes_between_members_as_percent_of_their_mean_size": 2.3}, "r²SCAN-D4 against ωB97M-V": {"on_each_member's_sign": {"agree": 2, "disagree": 0}, "on_each_pair's_order": {"agree": 1, "disagree": 0}, "mean_difference": 3.15, "mean_absolute_difference_as_percent_of_the_mean_size": 5.8, "mean_absolute_difference_in_changes_between_members_as_percent_of_their_mean_size": 10.6}, "LC-ωPBE-D3(BJ) against ωB97M-V": {"on_each_member's_sign": {"agree": 2, "disagree": 0}, "on_each_pair's_order": {"agree": 1, "disagree": 0}, "mean_difference": 9.65, "mean_absolute_difference_as_percent_of_the_mean_size": 17.7, "mean_absolute_difference_in_changes_between_members_as_percent_of_their_mean_size": 1.3}, "CCSD(T) against ωB97M-V": {"on_each_member's_sign": {"agree": 2, "disagree": 0}, "on_each_pair's_order": {"agree": 1, "disagree": 0}, "mean_difference": 10.6, "mean_absolute_difference_as_percent_of_the_mean_size": 19.3, "mean_absolute_difference_in_changes_between_members_as_percent_of_their_mean_size": 8.5}, "ωB97M-V in C-PCM against ωB97M-V": {"on_each_member's_sign": {"agree": 2, "disagree": 0}, "on_each_pair's_order": {"agree": 1, "disagree": 0}, "mean_difference": 1.8, "mean_absolute_difference_as_percent_of_the_mean_size": 3.3, "mean_absolute_difference_in_changes_between_members_as_percent_of_their_mean_size": 6.7}}}]}